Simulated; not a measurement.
{"formula": "Ba2PuRuO6", "space_group": "Fm-3m", "property": "band gap", "method": {"name": "HSE06, without phonons or spin–orbit coupling", "program": "dft", "known_error": "We have no test on such magnets, and in our tests on four magnetic dioxides of actinides HSE06 missed the measured gap by 0.3 eV on average."}, "notes": ["The least direct gap is taken within one spin.", "HSE06's band edges were sought on its k-mesh, at points where the ground state's bands lie at or near their edges, and where its own levels pointed to a narrower gap. So a place that symmetry doesn't fix is usually taken from those bands, and is only rough.", "HSE06 with spin–orbit coupling isn't set up here for magnets.", "Spin–orbit coupling, which is left out, splits a partly filled f shell, and may change this gap markedly.", "Coordinates of k are in the reciprocal axes of the conventional cell.", "The remaining notes are on the crystal's structure and ground state.", "A partly filled 5f shell has several states in r²SCAN, and a calculation can end in one that is up to 0.1 eV per atom above the lowest, with another gap and another ranking of the magnetic orders.", "r²SCAN puts the filled 5f levels of plutonium too high and the empty ones too low, which can close a gap, and then makes its magnetic order unreliable.", "Without a U, r²SCAN can turn an insulating oxide or halide with moments into a metal.", "The magnetic orders were compared without spin–orbit coupling, which is strong on Ru, and can change which is lowest.", "r²SCAN can give a metal moments that are too large, or that the real one lacks, and can choose the wrong order."], "caution": "Some of these results are doubtful; see the notes after them.", "structure": {"cell": {"a": 8.359}, "sites": [["Ba", "8c", 0.25, 0.25, 0.25], ["Pu", "4a", 0, 0, 0], ["Ru", "4b", 0.5, 0.5, 0.5], ["O", "24e", 0.2603, 0, 0]], "relaxed_in": "r²SCAN", "starting_structure": "a calculated one from the Alexandria database"}, "values": {"band_gap_eV": 0.95, "gap_type": "indirect", "valence_top_at": "L", "conduction_bottom_at": "Γ", "least_direct_gap_eV": 1.34, "least_direct_gap_at": "near k = (0.4, 0.4, 0)", "band_gap_with_spin_orbit_eV": null}, "ground_state": {"method": "r²SCAN", "program": "dft", "energy_above_hull_meV_per_atom": 1, "band_gap_eV": 0.0, "band_gap_with_spin_orbit_eV": 0.0, "magnetic_order": "ferrimagnetic"}, "notes_on_the_results": {"notes": ["Both edges belong to the majority spin.", "HSE06's state is the lower of two that were found with the d or f orbitals filled differently, by 29 meV per atom.", "HSE06 can hold up moments and open a false gap in a compound of a 4d or 5d metal that is really a metal, as many ruthenates and molybdates are.", "The structure was relaxed as a metal's, since r²SCAN leaves it no gap.", "The remaining notes are on the crystal's structure and ground state.", "The ground state's moments on plutonium are the spins alone, without the orbital moments that spin–orbit coupling brings. The real moments on plutonium, and their order, may be quite different, or they may vanish."]}, "run_times": {"this_property": ["HSE06 single point with band energies, 2 runs (10 atoms, 5×5×5 k-mesh, bands at 7 k-points, spin-polarised): 4.9 to 5.6 min each on 16 vCPUs (Intel Xeon).", "PBEsol+U single point, 4 runs (10 atoms, 16 k-points, spin-polarised): 8 to 10 s each on 4 vCPUs (Intel Xeon), summing to 35 s.", "PBEsol+U search for the lowest filling of the orbitals (10 atoms, 16 k-points, spin-polarised, light settings): 66 s on 4 vCPUs (Intel Xeon).", "Together these used 2.9 vCPU-hours."]}}